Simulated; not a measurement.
{"material": "amorphous Nb₀.₆P₀.₄O₂.₅ on GaN", "family": "amorphous insulators on GaN and silicon carbide", "design": {"channel": "GaN", "host": "Nb", "guest": "P", "share": 0.4, "nitrogen": 0}, "what": "one periodic stack of amorphous Nb₀.₆P₀.₄O₂.₅ and GaN(0001), with two interfaces", "formula": "Ga120Nb18H18N120O84P12", "method": "Quenched from the melt with the learned potential PET-MAD, and partly relaxed in r²SCAN with the channel's inner planes held. The barriers use this stack's line-up, HSE06 edges for the channel, and dielectric-dependent PBE0 edges for the vibrating glass. The channel is two mirrored halves, whose backs are capped with hydrogen and face each other across a gap.", "check_against_measurements": {"summary": "Barriers for holes were compared with 18 photoemission values from three groups, mostly of simple oxides on GaN. A change of insulator within one group's values was 0.63 eV off, against 1.03 eV for predicting no change, but among the metal oxides alone it was hardly better than predicting no change. Barriers for electrons failed the same check (1.6 eV off, no better than no change), and oxynitrides, the interface's own dipole and the other properties are unchecked.", "properties": {"barrier for holes": {"bar": "missed, with an error in a change of 0.63 eV, where 0.5 was allowed and predicting no change gives 1.03", "least_change_taken_as_resolved": "0.65 eV"}}, "failed": {"barrier for electrons": "an error in a change of 1.63 eV, against a bar of 0.50 and 1.60 for predicting no change"}}, "known_limit": "Against 12 measured cases on GaN and SiC, ten of this method's conduction edges were within about 0.8 eV, as often high as low. MgO's was about 3 eV too low, and that of an oxide of Al and Ti 1.5 eV too high. So a change in the barrier for electrons between insulators was no better than predicting none.", "caveats": ["By our own rule, a cell is partly crystallised if its cations' strongest Bragg peak is over half a perfect crystal's. Glassy ones have 0.15 to 0.4 of it, and some lie between.", "The hybrid's gaps of these glasses can miss those of real films by about 2 eV either way. Silica's is 9.9 eV against a measured 8.9 (Afanas'ev and Stesmans, 2000), and MgO's barriers on GaN are 2.3 eV for holes and 0.1 for electrons, against a measured 1.2 and 2.8 (Supardan and colleagues, 2019)."], "quench_ps": 14.1, "partly_crystallised": false, "strongest_bragg_peak_of_the_cations": 0.273, "barriers_ev": {"electrons": 0.907, "holes": 1.704}, "r2scan_gap_at_one_k_point_ev": 1.882, "largest_force_left_ev_angstrom": 0.091, "structure_from_learned_potential": {"lattice_angstrom": [[9.567, 5.524, 0.0], [-9.567, 5.524, 0.0], [0.0, 0.0, 49.326]], "sites_fractional": [["Ga", 0.9951, 0.4949, 0.5669], ["Ga", 0.1672, 0.8353, 0.5672], ["Ga", 0.0001, 0.0042, 0.5675], ["Ga", 0.1626, 0.3338, 0.5698], ["Ga", 0.3258, 0.664, 0.5688], ["Ga", 0.3339, 0.1697, 0.5683], ["Ga", 0.4953, 0.5006, 0.5679], ["Ga", 0.6616, 0.8309, 0.5697], ["Ga", 0.4977, 0.9991, 0.5675], ["Ga", 0.6655, 0.3344, 0.5676], ["Ga", 0.8443, 0.6693, 0.5707], ["Ga", 0.8288, 0.1675, 0.569], ["N", 0.1611, 0.6661, 0.5549], ["N", 0.3327, 0.003, 0.5555], ["N", 0.1673, 0.1699, 0.556], ["N", 0.3293, 0.4997, 0.5553], ["N", 0.4957, 0.8299, 0.5563], ["N", 0.4994, 0.3364, 0.5557], ["N", 0.6713, 0.6669, 0.5583], ["N", 0.8284, 0.998, 0.5569], ["N", 0.6634, 0.1667, 0.5546], ["N", 0.8309, 0.5011, 0.5556], ["N", 0.9998, 0.8376, 0.5556], ["N", 0.9957, 0.3276, 0.5548], ["Ga", 0.1662, 0.6664, 0.5158], ["Ga", 0.3334, 0.0007, 0.5159], ["Ga", 0.1671, 0.1679, 0.5163], ["Ga", 0.3321, 0.4997, 0.5161], ["Ga", 0.4992, 0.8324, 0.5164], ["Ga", 0.5001, 0.3338, 0.516], ["Ga", 0.6681, 0.6669, 0.5171], ["Ga", 0.8323, 0.9999, 0.5166], ["Ga", 0.6667, 0.1669, 0.5158], ["Ga", 0.8331, 0.5004, 0.5161], ["Ga", 0.9995, 0.8335, 0.5161], ["Ga", 0.9996, 0.3321, 0.5159], ["N", 0.0, 0.5, 0.5032], ["N", 0.1667, 0.8333, 0.5032], ["N", 0.0, 0.0, 0.5032], ["N", 0.1667, 0.3333, 0.5032], ["N", 0.3333, 0.6667, 0.5032], ["N", 0.3333, 0.1667, 0.5032], ["N", 0.5, 0.5, 0.5032], ["N", 0.6667, 0.8333, 0.5032], ["N", 0.5, 0.0, 0.5032], ["N", 0.6667, 0.3333, 0.5032], ["N", 0.8333, 0.6667, 0.5032], ["N", 0.8333, 0.1667, 0.5032], ["Ga", 0.0, 0.5, 0.4635], ["Ga", 0.1667, 0.8333, 0.4635], ["Ga", 0.0, 0.0, 0.4635], ["Ga", 0.1667, 0.3333, 0.4635], ["Ga", 0.3333, 0.6667, 0.4635], ["Ga", 0.3333, 0.1667, 0.4635], ["Ga", 0.5, 0.5, 0.4635], ["Ga", 0.6667, 0.8333, 0.4635], ["Ga", 0.5, 0.0, 0.4635], ["Ga", 0.6667, 0.3333, 0.4635], ["Ga", 0.8333, 0.6667, 0.4635], ["Ga", 0.8333, 0.1667, 0.4635], ["N", 0.1667, 0.6667, 0.4505], ["N", 0.3333, 1.0, 0.4505], ["N", 0.1667, 0.1667, 0.4505], ["N", 0.3333, 0.5, 0.4505], ["N", 0.5, 0.8333, 0.4505], ["N", 0.5, 0.3333, 0.4505], ["N", 0.6667, 0.6667, 0.4505], ["N", 0.8333, 1.0, 0.4505], ["N", 0.6667, 0.1667, 0.4505], ["N", 0.8333, 0.5, 0.4505], ["N", 0.0, 0.8333, 0.4505], ["N", 1.0, 0.3333, 0.4505], ["Ga", 0.1667, 0.6667, 0.4109], ["Ga", 0.3333, 1.0, 0.4109], ["Ga", 0.1667, 0.1667, 0.4109], ["Ga", 0.3333, 0.5, 0.4109], ["Ga", 0.5, 0.8333, 0.4109], ["Ga", 0.5, 0.3333, 0.4109], ["Ga", 0.6667, 0.6667, 0.4109], ["Ga", 0.8333, 1.0, 0.4109], ["Ga", 0.6667, 0.1667, 0.4109], ["Ga", 0.8333, 0.5, 0.4109], ["Ga", 0.0, 0.8333, 0.4109], ["Ga", 1.0, 0.3333, 0.4109], ["N", 0.0, 0.5, 0.3979], ["N", 0.1667, 0.8333, 0.3979], ["N", 0.0, 0.0, 0.3979], ["N", 0.1667, 0.3333, 0.3979], ["N", 0.3333, 0.6667, 0.3979], ["N", 0.3333, 0.1667, 0.3979], ["N", 0.5, 0.5, 0.3979], ["N", 0.6667, 0.8333, 0.3979], ["N", 0.5, 0.0, 0.3979], ["N", 0.6667, 0.3333, 0.3979], ["N", 0.8333, 0.6667, 0.3979], ["N", 0.8333, 0.1667, 0.3979], ["Ga", 0.0, 0.5, 0.3582], ["Ga", 0.1667, 0.8333, 0.3582], ["Ga", 0.0, 0.0, 0.3582], ["Ga", 0.1667, 0.3333, 0.3582], ["Ga", 0.3333, 0.6667, 0.3582], ["Ga", 0.3333, 0.1667, 0.3582], ["Ga", 0.5, 0.5, 0.3582], ["Ga", 0.6667, 0.8333, 0.3582], ["Ga", 0.5, 0.0, 0.3582], ["Ga", 0.6667, 0.3333, 0.3582], ["Ga", 0.8333, 0.6667, 0.3582], ["Ga", 0.8333, 0.1667, 0.3582], ["N", 0.1667, 0.6667, 0.3452], ["N", 0.3333, 1.0, 0.3452], ["N", 0.1667, 0.1667, 0.3452], ["N", 0.3333, 0.5, 0.3452], ["N", 0.5, 0.8333, 0.3452], ["N", 0.5, 0.3333, 0.3452], ["N", 0.6667, 0.6667, 0.3452], ["N", 0.8333, 1.0, 0.3452], ["N", 0.6667, 0.1667, 0.3452], ["N", 0.8333, 0.5, 0.3452], ["N", 0.0, 0.8333, 0.3452], ["N", 1.0, 0.3333, 0.3452], ["H", 0.3333, 1.0, 0.3245], ["H", 0.1667, 0.1667, 0.3245], ["H", 0.3333, 0.5, 0.3245], ["H", 0.5, 0.8333, 0.3245], ["H", 0.6667, 0.6667, 0.3245], ["H", 0.6667, 0.1667, 0.3245], ["H", 0.8333, 0.5, 0.3245], ["H", 0.0, 0.8333, 0.3245], ["H", 1.0, 0.3333, 0.3245], ["Ga", 0.9977, 0.5018, 0.998], ["Ga", 0.1668, 0.8321, 0.9987], ["Ga", 0.0027, 0.9994, 0.0006], ["Ga", 0.1677, 0.3321, 0.9995], ["Ga", 0.3363, 0.6682, 0.9991], ["Ga", 0.3353, 0.1701, 0.0047], ["Ga", 0.5046, 0.4982, 0.0002], ["Ga", 0.6688, 0.8343, 0.0002], ["Ga", 0.497, 0.9988, 0.9999], ["Ga", 0.6673, 0.3304, 0.9993], ["Ga", 0.8328, 0.6678, 0.9987], ["Ga", 0.8353, 0.1671, 0.0004], ["N", 0.1666, 0.6646, 0.0121], ["N", 0.3299, 0.9978, 0.0134], ["N", 0.165, 0.1672, 0.0147], ["N", 0.3363, 0.5002, 0.0116], ["N", 0.5017, 0.8344, 0.013], ["N", 0.5067, 0.3349, 0.0148], ["N", 0.6687, 0.6674, 0.0129], ["N", 0.8371, 0.0019, 0.0129], ["N", 0.6655, 0.1636, 0.0127], ["N", 0.8315, 0.4999, 0.0122], ["N", 0.0006, 0.8314, 0.0127], ["N", 0.0026, 0.3378, 0.0121], ["Ga", 0.1664, 0.6661, 0.0519], ["Ga", 0.3325, 0.9985, 0.0529], ["Ga", 0.1656, 0.1668, 0.0534], ["Ga", 0.3338, 0.5001, 0.0519], ["Ga", 0.5003, 0.8334, 0.0524], ["Ga", 0.5022, 0.3345, 0.0535], ["Ga", 0.6675, 0.6668, 0.0524], ["Ga", 0.834, 0.0004, 0.0525], ["Ga", 0.6662, 0.1663, 0.0523], ["Ga", 0.8331, 0.5001, 0.0519], ["Ga", 0.0003, 0.8328, 0.0522], ["Ga", 0.0007, 0.3347, 0.052], ["N", 0.0, 0.5, 0.0656], ["N", 0.1667, 0.8333, 0.0656], ["N", 0.0, 0.0, 0.0656], ["N", 0.1667, 0.3333, 0.0656], ["N", 0.3333, 0.6667, 0.0656], ["N", 0.3333, 0.1667, 0.0656], ["N", 0.5, 0.5, 0.0656], ["N", 0.6667, 0.8333, 0.0656], ["N", 0.5, 0.0, 0.0656], ["N", 0.6667, 0.3333, 0.0656], ["N", 0.8333, 0.6667, 0.0656], ["N", 0.8333, 0.1667, 0.0656], ["Ga", 0.0, 0.5, 0.1053], ["Ga", 0.1667, 0.8333, 0.1053], ["Ga", 0.0, 0.0, 0.1053], ["Ga", 0.1667, 0.3333, 0.1053], ["Ga", 0.3333, 0.6667, 0.1053], ["Ga", 0.3333, 0.1667, 0.1053], ["Ga", 0.5, 0.5, 0.1053], ["Ga", 0.6667, 0.8333, 0.1053], ["Ga", 0.5, 0.0, 0.1053], ["Ga", 0.6667, 0.3333, 0.1053], ["Ga", 0.8333, 0.6667, 0.1053], ["Ga", 0.8333, 0.1667, 0.1053], ["N", 0.1667, 0.6667, 0.1183], ["N", 0.3333, 1.0, 0.1183], ["N", 0.1667, 0.1667, 0.1183], ["N", 0.3333, 0.5, 0.1183], ["N", 0.5, 0.8333, 0.1183], ["N", 0.5, 0.3333, 0.1183], ["N", 0.6667, 0.6667, 0.1183], ["N", 0.8333, 1.0, 0.1183], ["N", 0.6667, 0.1667, 0.1183], ["N", 0.8333, 0.5, 0.1183], ["N", 0.0, 0.8333, 0.1183], ["N", 1.0, 0.3333, 0.1183], ["Ga", 0.1667, 0.6667, 0.158], ["Ga", 0.3333, 1.0, 0.158], ["Ga", 0.1667, 0.1667, 0.158], ["Ga", 0.3333, 0.5, 0.158], ["Ga", 0.5, 0.8333, 0.158], ["Ga", 0.5, 0.3333, 0.158], ["Ga", 0.6667, 0.6667, 0.158], ["Ga", 0.8333, 1.0, 0.158], ["Ga", 0.6667, 0.1667, 0.158], ["Ga", 0.8333, 0.5, 0.158], ["Ga", 0.0, 0.8333, 0.158], ["Ga", 1.0, 0.3333, 0.158], ["N", 0.0, 0.5, 0.1709], ["N", 0.1667, 0.8333, 0.1709], ["N", 0.0, 0.0, 0.1709], ["N", 0.1667, 0.3333, 0.1709], ["N", 0.3333, 0.6667, 0.1709], ["N", 0.3333, 0.1667, 0.1709], ["N", 0.5, 0.5, 0.1709], ["N", 0.6667, 0.8333, 0.1709], ["N", 0.5, 0.0, 0.1709], ["N", 0.6667, 0.3333, 0.1709], ["N", 0.8333, 0.6667, 0.1709], ["N", 0.8333, 0.1667, 0.1709], ["Ga", 0.0, 0.5, 0.2106], ["Ga", 0.1667, 0.8333, 0.2106], ["Ga", 0.0, 0.0, 0.2106], ["Ga", 0.1667, 0.3333, 0.2106], ["Ga", 0.3333, 0.6667, 0.2106], ["Ga", 0.3333, 0.1667, 0.2106], ["Ga", 0.5, 0.5, 0.2106], ["Ga", 0.6667, 0.8333, 0.2106], ["Ga", 0.5, 0.0, 0.2106], ["Ga", 0.6667, 0.3333, 0.2106], ["Ga", 0.8333, 0.6667, 0.2106], ["Ga", 0.8333, 0.1667, 0.2106], ["N", 0.1667, 0.6667, 0.2236], ["N", 0.3333, 1.0, 0.2236], ["N", 0.1667, 0.1667, 0.2236], ["N", 0.3333, 0.5, 0.2236], ["N", 0.5, 0.8333, 0.2236], ["N", 0.5, 0.3333, 0.2236], ["N", 0.6667, 0.6667, 0.2236], ["N", 0.8333, 1.0, 0.2236], ["N", 0.6667, 0.1667, 0.2236], ["N", 0.8333, 0.5, 0.2236], ["N", 0.0, 0.8333, 0.2236], ["N", 1.0, 0.3333, 0.2236], ["H", 0.3333, 1.0, 0.2443], ["H", 0.1667, 0.1667, 0.2443], ["H", 0.3333, 0.5, 0.2443], ["H", 0.5, 0.8333, 0.2443], ["H", 0.6667, 0.6667, 0.2443], ["H", 0.6667, 0.1667, 0.2443], ["H", 0.8333, 0.5, 0.2443], ["H", 0.0, 0.8333, 0.2443], ["H", 1.0, 0.3333, 0.2443], ["O", 0.3857, 0.6841, 0.703], ["O", 0.0642, 0.8495, 0.9142], ["O", 0.6588, 0.3197, 0.6052], ["O", 0.2176, 0.1384, 0.649], ["O", 0.3165, 0.5081, 0.6464], ["Nb", 0.135, 0.4942, 0.6245], ["O", 0.3187, 0.3482, 0.8665], ["O", 0.9834, 0.458, 0.603], ["O", 0.8353, 0.187, 0.9635], ["O", 0.7581, 0.4016, 0.8668], ["O", 0.815, 0.8298, 0.6369], ["O", 0.1465, 0.3478, 0.6066], ["O", 0.2005, 0.8078, 0.7474], ["O", 0.1373, 0.178, 0.9084], ["O", 0.3437, 0.2045, 0.6054], ["O", 0.3331, 0.2042, 0.736], ["P", 0.4247, 0.3663, 0.7357], ["P", 0.665, 0.7938, 0.6356], ["O", 0.4019, 0.4356, 0.7104], ["O", 0.0862, 0.6527, 0.6387], ["O", 0.338, 0.1463, 0.9249], ["O", 0.6042, 0.5014, 0.8724], ["O", 0.8309, 0.958, 0.9122], ["P", 0.6058, 0.0902, 0.7361], ["O", 0.3045, 0.8992, 0.9047], ["P", 0.9069, 0.8039, 0.7544], ["O", 0.1618, 0.8023, 0.9609], ["O", 0.3494, 0.695, 0.9622], ["Nb", 0.9942, 0.6767, 0.9395], ["O", 0.9633, 0.4828, 0.8275], ["Nb", 0.4472, 0.5447, 0.8826], ["O", 0.0441, 0.8467, 0.6457], ["O", 0.4177, 0.3842, 0.9149], ["O", 0.5862, 0.6682, 0.9085], ["O", 0.4945, 0.2411, 0.876], ["O", 0.2639, 0.6304, 0.76], ["O", 0.7229, 0.8986, 0.7096], ["Nb", 0.7542, 0.0502, 0.6805], ["O", 0.1694, 0.85, 0.6043], ["O", 0.0406, 0.9196, 0.7408], ["O", 0.045, 0.0085, 0.9639], ["O", 0.6142, 0.066, 0.706], ["O", 0.4609, 0.1593, 0.6455], ["Nb", 0.9479, 0.5685, 0.8661], ["O", 0.5517, 0.7275, 0.7451], ["O", 0.9121, 0.677, 0.6068], ["O", 0.0126, 0.3809, 0.9201], ["O", 0.9204, 0.0634, 0.6635], ["O", 0.5826, 0.3995, 0.7352], ["P", 0.1714, 0.8805, 0.8915], ["O", 0.8745, 0.4545, 0.7123], ["O", 0.6882, 0.8369, 0.9641], ["P", 0.3653, 0.2098, 0.6359], ["O", 0.9129, 0.583, 0.904], ["P", 0.1328, 0.5084, 0.9061], ["O", 0.1505, 0.4451, 0.7199], ["O", 0.7749, 0.4735, 0.7816], ["O", 0.0112, 0.0327, 0.6054], ["O", 0.4512, 0.65, 0.857], ["O", 0.4992, 0.0115, 0.6048], ["O", 0.8931, 0.1985, 0.7036], ["Nb", 0.818, 0.2966, 0.9374], ["O", 0.9615, 0.5109, 0.9607], ["O", 0.8659, 0.6899, 0.9611], ["O", 0.8049, 0.8714, 0.7554], ["O", 0.7032, 0.2392, 0.7458], ["O", 0.9297, 0.7715, 0.7828], ["O", 0.148, 0.7107, 0.7951], ["O", 0.6189, 0.8051, 0.6072], ["O", 0.0038, 0.5626, 0.7594], ["Nb", 0.9959, 0.3899, 0.6986], ["O", 0.206, 0.0137, 0.8751], ["Nb", 0.3522, 0.5749, 0.7297], ["O", 0.6585, 0.9902, 0.7508], ["O", 0.5432, 0.4837, 0.9641], ["Nb", 0.0165, 0.0026, 0.6407], ["Nb", 0.301, 0.2069, 0.8882], ["O", 0.4413, 0.3711, 0.6459], ["P", 0.4385, 0.5042, 0.6348], ["O", 0.1632, 0.3033, 0.9624], ["Nb", 0.7735, 0.4594, 0.7441], ["Nb", 0.2537, 0.9959, 0.7335], ["P", 0.157, 0.6771, 0.7649], ["Nb", 0.5041, 0.3338, 0.942], ["O", 0.3952, 0.437, 0.7588], ["O", 0.4614, 0.5064, 0.6047], ["O", 0.2769, 0.6389, 0.6047], ["P", 0.6259, 0.3818, 0.8816], ["O", 0.7837, 0.1532, 0.6055], ["O", 0.7235, 0.1782, 0.913], ["O", 0.1079, 0.7607, 0.8707], ["O", 0.4544, 0.0393, 0.7441], ["O", 0.5771, 0.6356, 0.6463], ["O", 0.349, 0.2183, 0.9689], ["Nb", 0.6726, 0.8419, 0.9263], ["P", 0.0506, 0.7478, 0.6233], ["O", 0.4506, 0.9799, 0.9635], ["O", 0.7207, 0.1643, 0.6586], ["Nb", 0.9424, 0.5976, 0.8046], ["O", 0.2701, 0.5102, 0.9036], ["O", 0.6596, 0.3085, 0.961], ["P", 0.6784, 0.8655, 0.7388], ["O", 0.9044, 0.6655, 0.8357], ["O", 0.2486, 0.9745, 0.6999], ["O", 0.0464, 0.4229, 0.6632], ["O", 0.6548, 0.384, 0.913], ["O", 0.52, 0.8769, 0.9198], ["Nb", 0.3606, 0.8346, 0.9391], ["O", 0.8302, 0.6649, 0.738], ["Nb", 0.1756, 0.1612, 0.9448], ["O", 0.6395, 0.885, 0.6557], ["O", 0.1624, 0.6431, 0.9216], ["O", 0.078, 0.5078, 0.8766], ["Nb", 0.6382, 0.1629, 0.6226]]}, "structure_after_r2scan": {"lattice_angstrom": [[9.567, 5.524, 0.0], [-9.567, 5.524, 0.0], [0.0, 0.0, 49.326]], "sites_fractional": [["Ga", 0.9975, 0.4942, 0.5674], ["Ga", 0.1689, 0.8347, 0.5673], ["Ga", 0.002, 0.0039, 0.5677], ["Ga", 0.1647, 0.3338, 0.5698], ["Ga", 0.3279, 0.6637, 0.5689], ["Ga", 0.3353, 0.1693, 0.5684], ["Ga", 0.4975, 0.5002, 0.5678], ["Ga", 0.6637, 0.8302, 0.5702], ["Ga", 0.4995, 0.9988, 0.5678], ["Ga", 0.667, 0.3333, 0.5681], ["Ga", 0.8469, 0.6687, 0.5708], ["Ga", 0.8309, 0.167, 0.5693], ["N", 0.1629, 0.6656, 0.555], ["N", 0.3346, 0.0028, 0.5556], ["N", 0.1692, 0.1697, 0.556], ["N", 0.3317, 0.4997, 0.5553], ["N", 0.4983, 0.8298, 0.5564], ["N", 0.5012, 0.3357, 0.5558], ["N", 0.6736, 0.6668, 0.5583], ["N", 0.83, 0.9974, 0.5571], ["N", 0.6652, 0.1663, 0.5548], ["N", 0.8329, 0.5001, 0.5559], ["N", 0.0018, 0.8373, 0.5557], ["N", 0.9975, 0.3272, 0.5549], ["Ga", 0.1663, 0.6662, 0.5159], ["Ga", 0.3338, 0.0008, 0.516], ["Ga", 0.1673, 0.168, 0.5163], ["Ga", 0.3322, 0.4997, 0.5162], ["Ga", 0.4996, 0.8325, 0.5165], ["Ga", 0.5004, 0.3337, 0.5161], ["Ga", 0.6686, 0.6671, 0.5172], ["Ga", 0.8324, 0.9999, 0.5167], ["Ga", 0.667, 0.1669, 0.5159], ["Ga", 0.8333, 0.5003, 0.5163], ["Ga", 0.9998, 0.8335, 0.5161], ["Ga", 0.9997, 0.332, 0.516], ["N", 0.0, 0.5, 0.5032], ["N", 0.1667, 0.8333, 0.5032], ["N", 0.0, 0.0, 0.5032], ["N", 0.1667, 0.3333, 0.5032], ["N", 0.3333, 0.6667, 0.5032], ["N", 0.3333, 0.1667, 0.5032], ["N", 0.5, 0.5, 0.5032], ["N", 0.6667, 0.8333, 0.5032], ["N", 0.5, 0.0, 0.5032], ["N", 0.6667, 0.3333, 0.5032], ["N", 0.8333, 0.6667, 0.5032], ["N", 0.8333, 0.1667, 0.5032], ["Ga", 0.0, 0.5, 0.4635], ["Ga", 0.1667, 0.8333, 0.4635], ["Ga", 0.0, 0.0, 0.4635], ["Ga", 0.1667, 0.3333, 0.4635], ["Ga", 0.3333, 0.6667, 0.4635], ["Ga", 0.3333, 0.1667, 0.4635], ["Ga", 0.5, 0.5, 0.4635], ["Ga", 0.6667, 0.8333, 0.4635], ["Ga", 0.5, 0.0, 0.4635], ["Ga", 0.6667, 0.3333, 0.4635], ["Ga", 0.8333, 0.6667, 0.4635], ["Ga", 0.8333, 0.1667, 0.4635], ["N", 0.1667, 0.6667, 0.4505], ["N", 0.3333, 1.0, 0.4505], ["N", 0.1667, 0.1667, 0.4505], ["N", 0.3333, 0.5, 0.4505], ["N", 0.5, 0.8333, 0.4505], ["N", 0.5, 0.3333, 0.4505], ["N", 0.6667, 0.6667, 0.4505], ["N", 0.8333, 1.0, 0.4505], ["N", 0.6667, 0.1667, 0.4505], ["N", 0.8333, 0.5, 0.4505], ["N", 0.0, 0.8333, 0.4505], ["N", 1.0, 0.3333, 0.4505], ["Ga", 0.1667, 0.6667, 0.4109], ["Ga", 0.3333, 1.0, 0.4109], ["Ga", 0.1667, 0.1667, 0.4109], ["Ga", 0.3333, 0.5, 0.4109], ["Ga", 0.5, 0.8333, 0.4109], ["Ga", 0.5, 0.3333, 0.4109], ["Ga", 0.6667, 0.6667, 0.4109], ["Ga", 0.8333, 1.0, 0.4109], ["Ga", 0.6667, 0.1667, 0.4109], ["Ga", 0.8333, 0.5, 0.4109], ["Ga", 0.0, 0.8333, 0.4109], ["Ga", 1.0, 0.3333, 0.4109], ["N", 0.0, 0.5, 0.3979], ["N", 0.1667, 0.8333, 0.3979], ["N", 0.0, 0.0, 0.3979], ["N", 0.1667, 0.3333, 0.3979], ["N", 0.3333, 0.6667, 0.3979], ["N", 0.3333, 0.1667, 0.3979], ["N", 0.5, 0.5, 0.3979], ["N", 0.6667, 0.8333, 0.3979], ["N", 0.5, 0.0, 0.3979], ["N", 0.6667, 0.3333, 0.3979], ["N", 0.8333, 0.6667, 0.3979], ["N", 0.8333, 0.1667, 0.3979], ["Ga", 0.0, 0.5, 0.3582], ["Ga", 0.1667, 0.8333, 0.3582], ["Ga", 0.0, 0.0, 0.3582], ["Ga", 0.1667, 0.3333, 0.3582], ["Ga", 0.3333, 0.6667, 0.3582], ["Ga", 0.3333, 0.1667, 0.3582], ["Ga", 0.5, 0.5, 0.3582], ["Ga", 0.6667, 0.8333, 0.3582], ["Ga", 0.5, 0.0, 0.3582], ["Ga", 0.6667, 0.3333, 0.3582], ["Ga", 0.8333, 0.6667, 0.3582], ["Ga", 0.8333, 0.1667, 0.3582], ["N", 0.1667, 0.6667, 0.3452], ["N", 0.3333, 1.0, 0.3452], ["N", 0.1667, 0.1667, 0.3452], ["N", 0.3333, 0.5, 0.3452], ["N", 0.5, 0.8333, 0.3452], ["N", 0.5, 0.3333, 0.3452], ["N", 0.6667, 0.6667, 0.3452], ["N", 0.8333, 1.0, 0.3452], ["N", 0.6667, 0.1667, 0.3452], ["N", 0.8333, 0.5, 0.3452], ["N", 0.0, 0.8333, 0.3452], ["N", 1.0, 0.3333, 0.3452], ["H", 0.3333, 1.0, 0.3245], ["H", 0.1667, 0.1667, 0.3245], ["H", 0.3333, 0.5, 0.3245], ["H", 0.5, 0.8333, 0.3245], ["H", 0.6667, 0.6667, 0.3245], ["H", 0.6667, 0.1667, 0.3245], ["H", 0.8333, 0.5, 0.3245], ["H", 0.0, 0.8333, 0.3245], ["H", 1.0, 0.3333, 0.3245], ["Ga", 0.9976, 0.5023, 0.9986], ["Ga", 0.1666, 0.8326, 0.9992], ["Ga", 0.0025, 0.9997, 0.0007], ["Ga", 0.1673, 0.3325, 0.9998], ["Ga", 0.3362, 0.6689, 0.9991], ["Ga", 0.3348, 0.1701, 0.0044], ["Ga", 0.5036, 0.4987, 0.9999], ["Ga", 0.6685, 0.8346, 1.0], ["Ga", 0.4968, 0.9992, 1.0], ["Ga", 0.6666, 0.3313, 0.999], ["Ga", 0.8326, 0.6679, 0.9992], ["Ga", 0.834, 0.1666, 0.0004], ["N", 0.1666, 0.6652, 0.0123], ["N", 0.33, 0.9983, 0.0135], ["N", 0.1651, 0.1676, 0.0147], ["N", 0.336, 0.5009, 0.0117], ["N", 0.5018, 0.8351, 0.013], ["N", 0.5062, 0.3355, 0.0145], ["N", 0.6678, 0.6672, 0.0128], ["N", 0.8366, 0.0018, 0.0129], ["N", 0.6651, 0.1648, 0.0127], ["N", 0.8309, 0.4999, 0.0124], ["N", 0.0005, 0.8318, 0.0128], ["N", 0.0017, 0.3374, 0.012], ["Ga", 0.1664, 0.6661, 0.052], ["Ga", 0.3326, 0.9987, 0.0529], ["Ga", 0.1657, 0.1668, 0.0534], ["Ga", 0.3339, 0.5003, 0.0519], ["Ga", 0.5003, 0.8336, 0.0523], ["Ga", 0.5022, 0.3346, 0.0532], ["Ga", 0.6672, 0.6667, 0.0523], ["Ga", 0.8338, 0.0003, 0.0524], ["Ga", 0.666, 0.1665, 0.0523], ["Ga", 0.8328, 0.5, 0.052], ["Ga", 0.0002, 0.8329, 0.0523], ["Ga", 0.0006, 0.3346, 0.052], ["N", 0.0, 0.5, 0.0656], ["N", 0.1667, 0.8333, 0.0656], ["N", 0.0, 0.0, 0.0656], ["N", 0.1667, 0.3333, 0.0656], ["N", 0.3333, 0.6667, 0.0656], ["N", 0.3333, 0.1667, 0.0656], ["N", 0.5, 0.5, 0.0656], ["N", 0.6667, 0.8333, 0.0656], ["N", 0.5, 0.0, 0.0656], ["N", 0.6667, 0.3333, 0.0656], ["N", 0.8333, 0.6667, 0.0656], ["N", 0.8333, 0.1667, 0.0656], ["Ga", 0.0, 0.5, 0.1053], ["Ga", 0.1667, 0.8333, 0.1053], ["Ga", 0.0, 0.0, 0.1053], ["Ga", 0.1667, 0.3333, 0.1053], ["Ga", 0.3333, 0.6667, 0.1053], ["Ga", 0.3333, 0.1667, 0.1053], ["Ga", 0.5, 0.5, 0.1053], ["Ga", 0.6667, 0.8333, 0.1053], ["Ga", 0.5, 0.0, 0.1053], ["Ga", 0.6667, 0.3333, 0.1053], ["Ga", 0.8333, 0.6667, 0.1053], ["Ga", 0.8333, 0.1667, 0.1053], ["N", 0.1667, 0.6667, 0.1183], ["N", 0.3333, 1.0, 0.1183], ["N", 0.1667, 0.1667, 0.1183], ["N", 0.3333, 0.5, 0.1183], ["N", 0.5, 0.8333, 0.1183], ["N", 0.5, 0.3333, 0.1183], ["N", 0.6667, 0.6667, 0.1183], ["N", 0.8333, 1.0, 0.1183], ["N", 0.6667, 0.1667, 0.1183], ["N", 0.8333, 0.5, 0.1183], ["N", 0.0, 0.8333, 0.1183], ["N", 1.0, 0.3333, 0.1183], ["Ga", 0.1667, 0.6667, 0.158], ["Ga", 0.3333, 1.0, 0.158], ["Ga", 0.1667, 0.1667, 0.158], ["Ga", 0.3333, 0.5, 0.158], ["Ga", 0.5, 0.8333, 0.158], ["Ga", 0.5, 0.3333, 0.158], ["Ga", 0.6667, 0.6667, 0.158], ["Ga", 0.8333, 1.0, 0.158], ["Ga", 0.6667, 0.1667, 0.158], ["Ga", 0.8333, 0.5, 0.158], ["Ga", 0.0, 0.8333, 0.158], ["Ga", 1.0, 0.3333, 0.158], ["N", 0.0, 0.5, 0.1709], ["N", 0.1667, 0.8333, 0.1709], ["N", 0.0, 0.0, 0.1709], ["N", 0.1667, 0.3333, 0.1709], ["N", 0.3333, 0.6667, 0.1709], ["N", 0.3333, 0.1667, 0.1709], ["N", 0.5, 0.5, 0.1709], ["N", 0.6667, 0.8333, 0.1709], ["N", 0.5, 0.0, 0.1709], ["N", 0.6667, 0.3333, 0.1709], ["N", 0.8333, 0.6667, 0.1709], ["N", 0.8333, 0.1667, 0.1709], ["Ga", 0.0, 0.5, 0.2106], ["Ga", 0.1667, 0.8333, 0.2106], ["Ga", 0.0, 0.0, 0.2106], ["Ga", 0.1667, 0.3333, 0.2106], ["Ga", 0.3333, 0.6667, 0.2106], ["Ga", 0.3333, 0.1667, 0.2106], ["Ga", 0.5, 0.5, 0.2106], ["Ga", 0.6667, 0.8333, 0.2106], ["Ga", 0.5, 0.0, 0.2106], ["Ga", 0.6667, 0.3333, 0.2106], ["Ga", 0.8333, 0.6667, 0.2106], ["Ga", 0.8333, 0.1667, 0.2106], ["N", 0.1667, 0.6667, 0.2236], ["N", 0.3333, 1.0, 0.2236], ["N", 0.1667, 0.1667, 0.2236], ["N", 0.3333, 0.5, 0.2236], ["N", 0.5, 0.8333, 0.2236], ["N", 0.5, 0.3333, 0.2236], ["N", 0.6667, 0.6667, 0.2236], ["N", 0.8333, 1.0, 0.2236], ["N", 0.6667, 0.1667, 0.2236], ["N", 0.8333, 0.5, 0.2236], ["N", 0.0, 0.8333, 0.2236], ["N", 1.0, 0.3333, 0.2236], ["H", 0.3333, 1.0, 0.2443], ["H", 0.1667, 0.1667, 0.2443], ["H", 0.3333, 0.5, 0.2443], ["H", 0.5, 0.8333, 0.2443], ["H", 0.6667, 0.6667, 0.2443], ["H", 0.6667, 0.1667, 0.2443], ["H", 0.8333, 0.5, 0.2443], ["H", 0.0, 0.8333, 0.2443], ["H", 1.0, 0.3333, 0.2443], ["O", 0.4108, 0.6839, 0.7052], ["O", 0.0591, 0.8476, 0.9147], ["O", 0.663, 0.3167, 0.6055], ["O", 0.2238, 0.1366, 0.6491], ["O", 0.327, 0.5111, 0.6462], ["Nb", 0.1431, 0.4955, 0.6247], ["O", 0.3138, 0.3521, 0.8663], ["O", 0.9899, 0.4573, 0.6034], ["O", 0.8289, 0.1789, 0.9635], ["O", 0.7537, 0.4051, 0.8664], ["O", 0.8234, 0.8271, 0.6367], ["O", 0.1534, 0.3491, 0.6065], ["O", 0.2295, 0.8074, 0.7497], ["O", 0.1322, 0.1764, 0.9085], ["O", 0.3499, 0.203, 0.6055], ["O", 0.3645, 0.2065, 0.7385], ["P", 0.4557, 0.3685, 0.7382], ["P", 0.6735, 0.792, 0.6362], ["O", 0.43, 0.4355, 0.7127], ["O", 0.0931, 0.6514, 0.6388], ["O", 0.3358, 0.1474, 0.9239], ["O", 0.599, 0.5036, 0.8708], ["O", 0.8267, 0.955, 0.9117], ["P", 0.6358, 0.0931, 0.7393], ["O", 0.301, 0.9006, 0.9052], ["P", 0.9377, 0.8089, 0.755], ["O", 0.1608, 0.8047, 0.9614], ["O", 0.3481, 0.696, 0.9623], ["Nb", 0.9939, 0.6778, 0.9405], ["O", 0.9768, 0.4848, 0.8294], ["Nb", 0.446, 0.5487, 0.8825], ["O", 0.0515, 0.8445, 0.6461], ["O", 0.4106, 0.3829, 0.9143], ["O", 0.5866, 0.6648, 0.9089], ["O", 0.4889, 0.2433, 0.8747], ["O", 0.285, 0.624, 0.7617], ["O", 0.7431, 0.9003, 0.7104], ["Nb", 0.7625, 0.0478, 0.6817], ["O", 0.1758, 0.8486, 0.6044], ["O", 0.072, 0.9229, 0.7414], ["O", 0.0424, 0.0089, 0.9639], ["O", 0.6357, 0.0677, 0.7088], ["O", 0.4666, 0.1576, 0.6456], ["Nb", 0.9469, 0.565, 0.8679], ["O", 0.5798, 0.7292, 0.7466], ["O", 0.9196, 0.6757, 0.6068], ["O", 0.0187, 0.3816, 0.9222], ["O", 0.9278, 0.0605, 0.6633], ["O", 0.6133, 0.4024, 0.7367], ["P", 0.1675, 0.8805, 0.8921], ["O", 0.904, 0.4571, 0.7131], ["O", 0.6848, 0.836, 0.9638], ["P", 0.3708, 0.2077, 0.6359], ["O", 0.911, 0.5774, 0.9053], ["P", 0.1341, 0.5091, 0.9077], ["O", 0.1769, 0.443, 0.7201], ["O", 0.8004, 0.4786, 0.7825], ["O", 0.0183, 0.0308, 0.6053], ["O", 0.4517, 0.6609, 0.8582], ["O", 0.5041, 0.009, 0.605], ["O", 0.9116, 0.1986, 0.7026], ["Nb", 0.8218, 0.3, 0.9389], ["O", 0.962, 0.5106, 0.9613], ["O", 0.8628, 0.6874, 0.9615], ["O", 0.8362, 0.8766, 0.7552], ["O", 0.7368, 0.2425, 0.7479], ["O", 0.9589, 0.7783, 0.7836], ["O", 0.1684, 0.7053, 0.7967], ["O", 0.6266, 0.8053, 0.6079], ["O", 0.029, 0.5618, 0.7594], ["Nb", 0.0216, 0.3909, 0.6992], ["O", 0.1992, 0.0116, 0.8756], ["Nb", 0.3775, 0.5727, 0.7315], ["O", 0.6895, 0.9928, 0.7528], ["O", 0.5325, 0.4782, 0.9636], ["Nb", 0.022, 0.9995, 0.6408], ["Nb", 0.2939, 0.2091, 0.8879], ["O", 0.4471, 0.3693, 0.6458], ["P", 0.447, 0.5035, 0.6347], ["O", 0.1661, 0.3044, 0.9628], ["Nb", 0.8061, 0.4652, 0.7454], ["Nb", 0.287, 0.9979, 0.7365], ["P", 0.1805, 0.6738, 0.7666], ["Nb", 0.4998, 0.3322, 0.9411], ["O", 0.4275, 0.4399, 0.7612], ["O", 0.4676, 0.5052, 0.6045], ["O", 0.284, 0.6407, 0.6048], ["P", 0.619, 0.384, 0.8806], ["O", 0.7886, 0.1524, 0.6057], ["O", 0.7307, 0.1944, 0.9126], ["O", 0.1047, 0.7586, 0.8717], ["O", 0.4864, 0.0423, 0.7485], ["O", 0.5878, 0.6323, 0.6461], ["O", 0.3464, 0.2086, 0.9683], ["Nb", 0.669, 0.8397, 0.9261], ["P", 0.0575, 0.7467, 0.6235], ["O", 0.4526, 0.9827, 0.9635], ["O", 0.7192, 0.1533, 0.6591], ["Nb", 0.9621, 0.6025, 0.8065], ["O", 0.2729, 0.5154, 0.9048], ["O", 0.6615, 0.314, 0.9606], ["P", 0.7052, 0.8672, 0.7401], ["O", 0.9099, 0.6639, 0.8363], ["O", 0.2918, 0.9781, 0.7029], ["O", 0.0633, 0.4247, 0.6634], ["O", 0.6468, 0.389, 0.9118], ["O", 0.5154, 0.874, 0.9193], ["Nb", 0.3604, 0.8366, 0.9395], ["O", 0.8612, 0.6697, 0.7386], ["Nb", 0.1741, 0.161, 0.9451], ["O", 0.6476, 0.8791, 0.657], ["O", 0.1613, 0.6448, 0.9224], ["O", 0.0752, 0.5034, 0.8784], ["Nb", 0.6421, 0.1597, 0.6231]]}, "definitions": "The barrier for holes is the channel's valence edge less the insulator's, and that for electrons is the insulator's conduction edge less the channel's. By our own rule, the glass's valence edge passes over one filled level for every 20 anions, which in oxides usually puts it 0.2 to 0.7 eV under the highest, and with nitrogen can put it further. Its conduction edge passes over up to as many empty levels that are spread over fewer than ten atoms.", "run_times": ["r²SCAN and HSE06 on the channel's crystal (4 atoms): 11 s on 16 vCPUs (Intel Xeon).", "melt, quench and vibrations of the glass with PET-MAD, 6 runs (105 atoms): 1,366 to 2,475 s each on 4 vCPUs (AMD EPYC).", "r²SCAN relaxation of the glass in the DFT code, 6 runs (105 atoms): 176 to 1,262 s each on 16 vCPUs (AMD EPYC, Intel Xeon).", "levels of the glass in the DFT code, once with HSE06 and twice with dielectric-dependent PBE0, 6 runs (105 atoms): 277 to 709 s each on 16 vCPUs (AMD EPYC, Intel Xeon).", "melt and quench of the insulator on the channel with PET-MAD, 10 runs (282 atoms): 1,297 to 1,551 s each on 16 vCPUs (AMD EPYC).", "r²SCAN relaxation of the stack in the DFT code, 10 runs (372 atoms): 467 to 1,531 s each on 16 vCPUs (Intel Xeon)."]}